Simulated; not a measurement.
{"formula": "YCu2S3", "space_group": "C2/m", "property": "band gap", "method": {"name": "HSE06, without phonons or spin–orbit coupling", "program": "dft", "known_error": "In our tests HSE06 closed several narrow gaps, of up to 0.3 eV, and an optical one of 0.75 eV. A zero can also be false where the real crystal has a lower symmetry."}, "notes": ["The calculation keeps the crystal's symmetry, so it could miss a gap that needs orbitals or charges to order, or atoms to pair."], "values": {"band_gap_eV": 0.0}, "structure": {"cell": {"a": 21.013, "b": 3.973, "c": 5.657, "beta": 104.77}, "sites": [["Y", "4i", 0.1432, 0, 0.3891], ["Cu", "4i", 0.213, 0, 0.9049], ["Cu", "4i", 0.4467, 0, 0.2814], ["S", "4i", 0.1033, 0, 0.8636], ["S", "4i", 0.2702, 0, 0.3051], ["S", "4i", 0.4434, 0, 0.6883]], "relaxed_in": "r²SCAN", "starting_structure": "a calculated one from the Alexandria database"}, "ground_state": {"method": "r²SCAN", "program": "dft", "energy_above_hull_meV_per_atom": 100, "band_gap_eV": 0.0, "magnetic_order": "none"}, "run_times": {"this_property": ["HSE06 single point with band energies (12 atoms, 100 k-points, bands at 8 k-points): 32 s on 16 vCPUs (AMD EPYC).", "HSE06 single point (12 atoms, 100 k-points): 52 s on 16 vCPUs (Intel Xeon).", "Together these used 22 vCPU-minutes."]}}